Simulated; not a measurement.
{"formula": "Sc2HfAs3", "space_group": "I4/mmm", "property": "optical response and colour of a metal", "method": {"name": "r²SCAN", "program": "dft", "known_error": "In our tests on 21 metals, its reflectance near 633 nm missed the measured one by 4 percentage points in the median, but by 19 to 28 in copper, TiN and AuAl₂, and in an earlier test by 38 in VN."}, "notes": ["The spectrum is that of independent particles, without local fields or spin–orbit coupling. The free electrons' damping isn't calculated, but taken as 0.1 eV. The transitions between bands are smeared by 0.1 eV, and their lifetimes, which would smooth peaks and dips, are left out.", "A reflectance is a flat surface's at normal incidence, and the colour is that of its mirror reflection in daylight. They and ε are means over polarisations. The film is free-standing and has that mean ε, and the sunlight is AM1.5G. The sphere is far smaller than the wavelength, and a value for a range is a mean over photon energy.", "The lowest plasmon is taken as the first energy at which ε₁ rises through zero with an ε₂ under 2, or under 5 if that zero is sharp. The strongest peak of energy loss can lie far higher. Over 8 eV ε₁ often grazes zero, so the plasmon can be many eV wide, and another zero could have counted. Its energy hasn't been tested against measurement."], "structure": {"cell": {"a": 3.848, "c": 16.307}, "sites": [["Sc", "4e", 0, 0, 0.3321], ["Hf", "2a", 0, 0, 0], ["As", "2b", 0, 0, 0.5], ["As", "4e", 0, 0, 0.1654]], "relaxed_in": "r²SCAN", "starting_structure": "a calculated one from the Alexandria database"}, "values": {"unscreened_plasma_energy_of_free_electrons_eV": 4.46, "polarisation_of_plasmon_and_onset": "none, as they are those of the mean ε", "lowest_plasmon_eV": 18.19, "interband_onset_eV": null, "reflectance_percent": {"450 nm": 40, "550 nm": 38, "633 nm": 37, "650 nm": 36}, "permittivity_at_633_nm": {"ε1": 8.0, "ε2": 10}, "interband_ε2": {"0.5 eV": 6.8, "0.75 eV": 6.8, "1 eV": 6.9, "1.25 eV": 8.1, "1.5 eV": 7.7, "2 eV": 10, "3 eV": 12, "5 eV": 11}, "colour_CIELAB": {"L*": 68, "a*": 0, "b*": -3, "C*": 3}, "sunlight_absorbed_by_an_opaque_piece_percent": 57, "daylight_through_a_10_nm_film_percent": 37, "width_of_hyperbolic_range_eV": 0.0, "absorption_of_a_small_sphere_in_water_um2_per_um3": {"400 to 700 nm": 12, "700 to 1350 nm": 10}, "mean_interband_ε2_from_800_to_2500_nm": 7.2}, "ground_state": {"method": "r²SCAN", "program": "dft", "energy_above_hull_meV_per_atom": 9, "magnetic_order": "none"}, "notes_on_the_results": {"notes": ["The mean ε₁ first rises through zero at 1.14 eV, but with an ε₂ of 8.9 that is too damped to count as a plasmon. The lowest zero that is sharp, or has little loss, is the plasmon at 18.19 eV.", "Up to 8 eV, the mean ε₂ of the transitions between bands has a local peak of 12 at 3.5 eV. It is already over 1 at 0.3 eV, the lowest energy that is looked at, so no onset is given. A clear window, in which it stays under 1 just above the plasmon, is looked for only where the plasmon lies under 5 eV.", "Between 0.5 and 5 eV, a small sphere of it in water absorbs with its most prominent peak at 1.05 eV, where its cross-section for each volume is 13 μm² per μm³ and ε is −2.9 + 7.8i for the polarisation that absorbs most. By 5 eV that cross-section has risen further, to 47. The sphere's plasmon needs ε₁ near −3.5 and a small ε₂.", "From 4.78 eV to 4.97 eV, ε₁ is negative for one polarisation and positive for another, and that is the widest of several such stretches. But to count as hyperbolic it has to be larger in size than ε₂ in both, and no such range is 0.05 eV wide. Within that stretch it comes nearest at 4.88 eV, where ε is 0.79 + 11i across c and −0.84 + 11i along c."]}, "run_times": {"this_property": ["r²SCAN single point with independent-particle optics (6 atoms, 512 k-points, 99 bands, k·p interpolation between the k-points): 80 s on 4 vCPUs (AMD EPYC)."]}}